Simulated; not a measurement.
{"formula": "Mg4AuBi", "space_group": "Pmc2_1", "property": "relaxed structure and formation energy", "method": {"name": "r²SCAN", "program": "dft", "known_error": "On alloys and other crystals with few anions or none in our tests, it missed measured formation enthalpies by 0.05 eV per atom and volumes by 1.5% on average. Its competing phases and elements may have used any of our builds. Put on one zero, their energies agreed within 0.13 meV per atom in nine of ten, but about one magnetic run in fifty ended in another state."}, "notes": ["A learned potential took the relaxation's first steps, and DFT finished it. No distortion of lower symmetry was looked for, except any that an order of spins or orbitals brings, so the crystal may be unstable against one.", "The values with spin–orbit coupling rest on a further run, with no atom moved. All the others leave it out.", "The hull is built from a list of measured and predicted phases of these elements, in the same method. Most of those were relaxed by a learned potential and then loosely by DFT, which in a few left the potential's cell as it was.", "In our tests the cohesive energies of 22 transition metals missed by 0.4 eV per atom on average, and a compound carries its elements' errors in proportion.", "Without spin–orbit coupling, which lowers free atoms of Tl, Pb, Bi and Po, the cohesive energy is too high.", "The states at the Fermi level are averaged over about 0.1 eV.", "A label such as Mg1 counts that element's sites, in the structure's order.", "The formation energy is relative to hcp Mg, fcc Au and rhombohedral Bi."], "values": {"formation_energy_eV_per_atom": -0.36, "energy_above_hull_meV_per_atom": 48, "cohesive_energy_eV_per_atom": 2.45, "band_gap_eV": 0.0, "states_at_fermi_level_per_eV_per_atom": 0.23, "unenhanced_sommerfeld_coefficient_mJ_per_K2_per_mol_of_atoms": 0.54, "density_g_per_cm3": 6.19, "volume_Å3_per_atom": 22.5, "magnetic_order": "none", "formation_energy_with_spin_orbit_eV_per_atom": -0.361, "band_gap_with_spin_orbit_eV": 0.0, "states_at_fermi_level_with_spin_orbit_per_eV_per_atom": 0.22, "dimensions_of_bonding": 3, "is_polar": true, "nearest_neighbours_Å": {"Mg–Au": 2.66, "Mg–Bi": 2.98}, "neighbours": {"Mg1": "1 Au at 2.77 Å, 4 Bi (2 at 3.05 and 2 at 3.30 Å) and 5 Mg (2 at 3.11, 1 at 3.44 and 2 at 3.53 Å)", "Mg2": "2 Au at 2.66 and 2.74 Å, 2 Bi at 2.98 Å and 7 Mg at 3.13 to 3.44 Å", "Mg3": "2 Au at 2.70 Å (105° apart), 2 Bi at 2.99 and 3.02 Å and 6 Mg at 3.11 to 3.26 Å", "Mg4": "4 Au (2 at 2.98 and 2 at 3.05 Å), 8 Mg at 3.19 to 3.53 Å and 1 Bi at 3.30 Å", "Au": "9 Mg at 2.66 to 3.05 Å", "Bi": "9 Mg at 2.98 to 3.30 Å"}, "lowest_mixture_of_other_formulas": [{"formula": "Mg3Bi2", "space_group": "Ia-3", "share_of_atoms": 0.417, "formation_energy_eV_per_atom": -0.324, "structure_is_from": "the Materials Project"}, {"formula": "Mg3Au", "space_group": "P-3c1", "share_of_atoms": 0.333, "formation_energy_eV_per_atom": -0.434, "structure_is_from": "the Materials Project"}, {"formula": "Mg2Au", "space_group": "Pnma", "share_of_atoms": 0.25, "formation_energy_eV_per_atom": -0.512}], "energy_above_that_mixture_meV_per_atom": 48}, "structure": {"cell": {"a": 4.295, "b": 8.856, "c": 7.098}, "sites": [["Mg", "2a", 0, 0.1252, 0], ["Mg", "2a", 0, 0.3256, 0.4149], ["Mg", "2b", 0.5, 0.2192, 0.7066], ["Mg", "2b", 0.5, 0.4352, 0.0783], ["Au", "2a", 0, 0.3906, 0.7927], ["Bi", "2b", 0.5, 0.1093, 0.3038]], "relaxed_in": "r²SCAN", "before_relaxation": {"source": "a calculated one, made by putting other elements into a structure from the Materials Project or the Crystallography Open Database and relaxing it with the learned potential PET-OMat", "space_group": "Pmc2_1", "cell": {"a": 4.331, "b": 8.971, "c": 7.134}, "sites": [["Mg", "2a", 0, 0.1226, 0], ["Mg", "2a", 0, 0.3254, 0.4178], ["Mg", "2b", 0.5, 0.2173, 0.7087], ["Mg", "2b", 0.5, 0.4362, 0.0809], ["Au", "2a", 0, 0.3906, 0.7971], ["Bi", "2b", 0.5, 0.1105, 0.3045]]}}, "notes_on_the_results": {"notes": ["Another structure of this formula, one from Alexandria in space group P4/mmm, lies 28 meV per atom below the crystal. That structure has a formation energy of −0.388 eV per atom and 24.6 Å³ per atom, and is listed with 6 atoms in its primitive cell. On its own mesh of k-points, that structure's gap is zero in r²SCAN.", "No moments survive from a start with parallel spins."]}, "run_times": {"relaxation_and_ground_state": ["The learned potential PET-MAD, first guess at the structure, which DFT may not use (12 atoms): 13 s on 4 vCPUs (AMD EPYC).", "r²SCAN single point, 4 runs (12 atoms): from 13 s (32 k-points, spin-polarised) to 41 s (320 k-points) on 4 vCPUs, summing to 90 s.", "r²SCAN relaxation, 2 runs (12 atoms): 39 s (144 k-points, 5 steps) and 74 s (320 k-points, 4 steps) on 4 vCPUs (Intel Xeon 6975P-C).", "r²SCAN single point with band energies (12 atoms, 168 k-points, bands at 174 k-points): 1.8 min on 4 vCPUs (Intel Xeon Platinum 8375C).", "r²SCAN single point with density of states (12 atoms, 72 k-points, 576-point k-mesh for the density of states): 42 s on 4 vCPUs (Intel Xeon 6975P-C).", "r²SCAN+SOC single point with density of states (12 atoms, 72 k-points, 576-point k-mesh for the density of states): 95 s on 4 vCPUs (Intel Xeon 6975P-C).", "Together these used 31 vCPU-minutes."]}}